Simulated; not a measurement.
{"property": "hyperfine couplings of a paramagnetic defect, as ESR and ENDOR would see them", "host": "crystalline InGaZnO₄, with Ga and Zn ordered in rows", "formula": "InGaZnO4", "defect": "Re on a site of Ga", "symbol": "Re_Ga", "charge": 2, "spin_S": "1", "method": "Every coupling is calculated by DFT, and not measured, in the plane-wave PAW program VASP 6.6.1 (a patched build), with the tensors as in Szász, Hornos, Marsman and Gali (Phys. Rev. B 88, 075202). Each is under its method's name: the screened hybrid HSE06; DD-PBE0, an unscreened hybrid with a share of 1/ε∞ = 0.247 of exact exchange (with ε∞ from r²SCAN in our DFT code); the meta-GGA r²SCAN; or the GGA PBEsol. With less exact exchange a trapped carrier tends to spread further. The cell has 168 sites, on r²SCAN's lattice from our DFT code, with one mean-value k-point, a cutoff of 405 eV and the PAW files Ga_d_GW, In_d, O, Re_pv and Zn_GW. The starting structure and the spin came from an earlier search over sites, shapes and spins, in r²SCAN and HSE06 in our DFT code. HSE06 relaxed it at that spin, aiming at forces under 0.05 eV/Å. Each method was then made self-consistent at that one structure and spin, from HSE06's orbitals. To show the one k-point's error, which is probably smaller in the hybrids, PBEsol was also run on a 2×2×2 Monkhorst–Pack mesh. The contact term includes VASP's perturbative term for the core's polarisation at O and Re, which VASP finds with a GGA's potential in every method. It leaves out the frozen core's polarisation at Ga, In and Zn. No quadrupole coupling is given for Re, as the field gradient there depends too much on the PAW file or on spin–orbit coupling. No zero-field splitting is given, since this method can't give one for spins on heavier atoms or on separate anions. The calculation is scalar-relativistic, with no spin–orbit coupling, and so has no g shift and no orbital term. It has no vibrations either. Nuclear spins, moments and abundances are from EasySpin's table, after Stone (IAEA INDC(NDS)-0658 and 0650). For Zn the quadrupole moment is from Stone's later table (INDC(NDS)-0833).", "lab_check": "For transition-metal guests' own nuclei, the method missed its check against 28 measured couplings: HSE06's median error in a coupling's size was 39%, with 8 within 30%. DD-PBE0's was 39%, r²SCAN's 51% and PBEsol's 48%. Even the 16 d³ and d⁵ ions of V to Fe, which have little orbital moment, were all too small in size in HSE06, by 30 to 57%. The 5 d⁷ and d⁸ ions of Co, Ni and Cu, whose orbital term is left out, were all too large, by 15 to 216%. For nuclei other than transition-metal guests' own, the method passed its check against 73 measured couplings of 45 centres: HSE06's median error in a coupling's size was 7%, with 65 within 30%. DD-PBE0's was 7%, r²SCAN's 10% and PBEsol's 19%. HSE06's median error in 16 measured quadrupole couplings' sizes was 8%, and 58 of 71 centres had the point group of their source's model. Signs weren't checked, and many of the measured values were read from abstracts or from others' tables. Another 8 measured centres have no finished calculation.", "known_error": "In tests in HSE06 on a few centres, the largest coupling of the atom with the most spin changed by up to 7% in a cell twice as large (5 centres, in SiC, AlN, Si₃N₄ and HfO₂), by up to 3% with a higher cutoff and finer grids (9 centres), and by under 1% when relaxed further (10). In the first two of those tests, weaker couplings changed by up to 11% and 6%. All of those were at the Γ point. For five more centres in smaller cells of InGaZnO₄, In₂O₃ and ZnO, three of them at a mean-value point, the higher cutoff and finer grids changed none by over 4%. In narrower gaps the spin reaches further, and the errors are larger: for Se⁺ in Si, in PBEsol, 512 sites on a mesh changed the nearest Si's coupling by about 20%, and a weaker one by over a factor of two. Each PAW file was tested on a few small radicals or free ions, against all-electron X2C in PySCF in the same functional, with the coupling's operator by our own code. Each isotope below has VASP's error in a for the worst test with s-like spin, and for the worst with pure p or d spin, whose a comes from polarisation alone, where there was such a test. Those errors are percentages of the all-electron HSE06 value, and a positive one lies on the side away from zero. With p or d spin, much of r²SCAN's and PBEsol's difference from HSE06 in a is this error in the core's treatment, so b and the atoms' spins compare the functionals more fairly. The field gradients weren't tested in that way. Quadrupole couplings of B, Zn, Ga, Ge and In may be somewhat off. Searching 47 defects again, with three times the random moves, found a state that was over 0.1 eV lower at 5 of their 154 stable charges (3%), all in oxides.", "definitions": "Couplings are for H = S·A·I, with the state's whole spin S, and include the sign of the isotope's magnetic moment. The isotropic part a is the contact term. The axial part b is half of the dipolar principal value of largest size, so an axial tensor has a + 2b along its axis and a − b across it. At g = 2, 28.0 MHz splits a line by 1 mT. Vzz is the electric field gradient's principal value of largest size, and η is |Vxx − Vyy|/|Vzz|. In the methods other than HSE06, b and Vzz are from the principal values whose axes lie nearest to HSE06's. An atom's spin is the net spin, in electrons, of all the space that is nearer to it than to any other atom, so a vacancy's is shared among its neighbours. The parts by angular momentum are those within its PAW sphere, which misses much of a diffuse orbital and can take in some of a neighbour's. Places are in Å from the defect's middle. They and the axes are in the Cartesian frame of the primitive cell below. A small v is a vacancy.", "notes": ["Spin lies in the d shell of Re. Except in high-spin d⁵ and octahedral d³, the missing orbital term can change its couplings by up to a factor of three, or even their sign.", "No a is given for Re. ", "Re's b may be too large, through its PAW file."], "structure_in_HSE06": {"in_words": "One Re lies on a 5-fold site of Ga, with 5 O at 1.81 to 2.10 Å.", "atoms_as_element_x_y_z_spin": ["Re 0.00 0.00 0.00 1.43", "O 1.57 0.91 -0.09 0.11", "O -1.58 0.97 -0.14 0.10", "O 0.04 -1.86 -0.13 0.10", "O -0.03 -0.02 1.96 0.12", "O 0.07 0.04 -2.09 0.04"]}, "spin_on_all_atoms_by_element": {"HSE06": {"Ga": 0.01, "In": 0.01, "O": 0.53, "Re": 1.43, "Zn": 0.01}, "DD-PBE0": {"Ga": 0.01, "In": 0.01, "O": 0.53, "Re": 1.43, "Zn": 0.01}, "r²SCAN": {"Ga": 0.01, "In": 0.02, "O": 0.57, "Re": 1.39, "Zn": 0.01}, "PBEsol": {"Ga": 0.02, "In": 0.03, "O": 0.63, "Re": 1.3, "Zn": 0.02}, "PBEsol on the mesh": {"Ga": 0.02, "In": 0.03, "O": 0.63, "Re": 1.3, "Zn": 0.02}}, "isotopes": {"¹⁸⁷Re": {"I": "5/2", "γ/2π_MHz/T": 9.817, "Q_barn": 2.07, "natural_abundance_percent": 62.6, "tests_on_radicals": {"with pure d spin": {"all_electron_a_in_HSE06_MHz": -1908, "VASP's_error_percent": {"HSE06": -3, "r²SCAN": 2, "PBEsol": 18}}}}, "⁶⁹Ga": {"I": "3/2", "γ/2π_MHz/T": 10.248, "Q_barn": 0.171, "natural_abundance_percent": 60.108, "tests_on_radicals": {"with s-like spin": {"all_electron_a_in_HSE06_MHz": 1783, "VASP's_error_percent": {"HSE06": -1, "r²SCAN": -3, "PBEsol": 0}}, "with pure p spin": {"all_electron_a_in_HSE06_MHz": -310, "VASP's_error_percent": {"HSE06": 22, "r²SCAN": 31, "PBEsol": 5}}, "VASP's_error_in_b_in_HSE06_percent": -2}}, "¹¹⁵In": {"I": "9/2", "γ/2π_MHz/T": 9.386, "Q_barn": 0.77, "natural_abundance_percent": 95.71, "tests_on_radicals": {"with s-like spin": {"all_electron_a_in_HSE06_MHz": 3007, "VASP's_error_percent": {"HSE06": -3, "r²SCAN": 0, "PBEsol": 1}}, "with pure p spin": {"all_electron_a_in_HSE06_MHz": -489, "VASP's_error_percent": {"HSE06": -3, "r²SCAN": 2, "PBEsol": -2}}, "VASP's_error_in_b_in_HSE06_percent": 0}}, "¹⁷O": {"I": "5/2", "γ/2π_MHz/T": -5.774, "Q_barn": -0.0256, "natural_abundance_percent": 0.038, "tests_on_radicals": {"with s-like spin": {"all_electron_a_in_HSE06_MHz": -275, "VASP's_error_percent": {"HSE06": 3, "r²SCAN": 15, "PBEsol": 6}}, "with pure p spin": {"all_electron_a_in_HSE06_MHz": -58.8, "VASP's_error_percent": {"HSE06": 5, "r²SCAN": 69, "PBEsol": 19}}, "VASP's_error_in_b_in_HSE06_percent": 2}}, "⁶⁷Zn": {"I": "5/2", "γ/2π_MHz/T": 2.669, "Q_barn": 0.122, "natural_abundance_percent": 4.1, "tests_on_radicals": {"with s-like spin": {"all_electron_a_in_HSE06_MHz": 577, "VASP's_error_percent": {"HSE06": -2, "r²SCAN": -1, "PBEsol": 0}}, "VASP's_error_in_b_in_HSE06_percent": 3}}}, "about_the_shells": "No symmetry was imposed on the runs. The approximate point group has those of the crystal's operations that keep the nearby atoms within 0.07 Å (0.2 Å in a flexible network, if its bonds match), and the main spins and their couplings within 15%, in HSE06 or on a mesh if one was run. Spins and tensors are averaged over it, since the supercell and its k-point often have less symmetry than the defect. Where they split like nuclei by more than that, the group found is too low. A shell is the nuclei of one element that lie about as far from the defect's middle and whose principal values match within about 5% of the largest, by symmetry or by chance. Its values are their mean, and its place, neighbours and axis are those of one of them. Only the defect's own atoms, those with the most spin and the most strongly coupled are given, and none that lies nearly as close to the defect's image in the next cell. The values are for one frozen structure, whose spin can be gathered on fewer atoms than ESR finds. A real centre that hops or tunnels between like distortions shows their average, and one on another of the host's sites may differ.", "approximate_point_group": "Cs", "shells": [{"nucleus": "¹⁸⁷Re", "count": 1, "role": "the defect's own and the one with the most spin in HSE06", "place_Å": "0.00 0.00 0.00", "neighbours": "5 O at 1.81 to 2.10 Å", "spin_on_each_atom": {"HSE06": 1.434, "DD-PBE0": 1.433, "r²SCAN": 1.387, "PBEsol": 1.299, "PBEsol on the mesh": 1.3}, "spin_in_its_sphere_in_HSE06": {"s": 0.014, "p": 0.006, "d": 1.476}, "axial_b_MHz": {"HSE06": 117, "DD-PBE0": 117, "r²SCAN": 105, "PBEsol": 108, "PBEsol on the mesh": 108}, "axis_of_b_in_HSE06": "0.02 0.01 1.00"}, {"nucleus": "⁶⁹Ga", "count": 1, "place_Å": "1.65 0.95 -2.64", "from_the_nearest_atom_with_the_most_spin_Å": 3.26, "neighbours": "4 O at 1.85 to 1.91 Å", "spin_on_each_atom": {"HSE06": 0.008, "DD-PBE0": 0.008, "r²SCAN": 0.01, "PBEsol": 0.013, "PBEsol on the mesh": 0.013}, "spin_in_its_sphere_in_HSE06": {"s": 0.004, "p": 0.004}, "isotropic_a_MHz": {"HSE06": 40.4, "DD-PBE0": 40.4, "r²SCAN": 56.1, "PBEsol": 74.7, "PBEsol on the mesh": 74.0}, "axial_b_MHz": {"HSE06": 1.79, "DD-PBE0": 1.8, "r²SCAN": 1.84, "PBEsol": 1.96, "PBEsol on the mesh": 1.96}, "principal_values_in_HSE06_MHz": [44.0, 38.8, 38.5], "axis_of_b_in_HSE06": "-0.62 -0.36 0.69", "quadrupole_coupling_eQVzz/h_MHz": {"HSE06": 11.6, "DD-PBE0": 11.6, "r²SCAN": 11.1, "PBEsol": 11.5, "PBEsol on the mesh": 11.4}, "η_in_HSE06": 0.81}, {"nucleus": "¹¹⁵In", "count": 2, "place_Å": "-0.01 -1.94 3.14", "from_the_nearest_atom_with_the_most_spin_Å": 3.69, "neighbours": "6 O at 2.13 to 2.25 Å", "spin_on_each_atom": {"HSE06": 0.005, "DD-PBE0": 0.005, "r²SCAN": 0.006, "PBEsol": 0.008, "PBEsol on the mesh": 0.008}, "spin_in_its_sphere_in_HSE06": {"s": 0.002, "p": 0.003, "d": 0.001}, "isotropic_a_MHz": {"HSE06": 28.9, "DD-PBE0": 28.8, "r²SCAN": 42.9, "PBEsol": 63.7, "PBEsol on the mesh": 62.8}, "axial_b_MHz": {"HSE06": 2.06, "DD-PBE0": 2.07, "r²SCAN": 2.18, "PBEsol": 2.52, "PBEsol on the mesh": 2.52}, "principal_values_in_HSE06_MHz": [33.0, 27.0, 26.7], "axis_of_b_in_HSE06": "-0.03 0.73 -0.69", "quadrupole_coupling_eQVzz/h_MHz": {"HSE06": 157, "DD-PBE0": 157, "r²SCAN": 149, "PBEsol": 150, "PBEsol on the mesh": 150}, "η_in_HSE06": 0.95}, {"nucleus": "¹¹⁵In", "count": 1, "place_Å": "1.69 0.98 3.13", "from_the_nearest_atom_with_the_most_spin_Å": 3.69, "neighbours": "6 O at 2.15 to 2.31 Å", "spin_on_each_atom": {"HSE06": 0.005, "DD-PBE0": 0.005, "r²SCAN": 0.006, "PBEsol": 0.007, "PBEsol on the mesh": 0.007}, "spin_in_its_sphere_in_HSE06": {"s": 0.002, "p": 0.002, "d": 0.001}, "isotropic_a_MHz": {"HSE06": 22.8, "DD-PBE0": 22.7, "r²SCAN": 34.6, "PBEsol": 49.3, "PBEsol on the mesh": 49.0}, "axial_b_MHz": {"HSE06": 1.95, "DD-PBE0": 1.97, "r²SCAN": 2.06, "PBEsol": 2.39, "PBEsol on the mesh": 2.4}, "principal_values_in_HSE06_MHz": [26.7, 21.0, 20.7], "axis_of_b_in_HSE06": "0.61 0.35 0.71", "quadrupole_coupling_eQVzz/h_MHz": {"HSE06": 219, "DD-PBE0": 219, "r²SCAN": 208, "PBEsol": 211, "PBEsol on the mesh": 211}, "η_in_HSE06": 0.49}, {"nucleus": "¹⁷O", "count": 1, "place_Å": "1.57 0.91 -0.09", "from_the_nearest_atom_with_the_most_spin_Å": 1.81, "neighbours": "1 Re at 1.81 Å and 2 Zn at 2.08 Å", "spin_on_each_atom": {"HSE06": 0.108, "DD-PBE0": 0.108, "r²SCAN": 0.112, "PBEsol": 0.121, "PBEsol on the mesh": 0.121}, "spin_in_its_sphere_in_HSE06": {"s": 0.001, "p": 0.061}, "isotropic_a_MHz": {"HSE06": -3.77, "DD-PBE0": -3.74, "r²SCAN": -7.69, "PBEsol": -1.58, "PBEsol on the mesh": -1.58}, "core's_part_of_a_in_HSE06_MHz": 5.82, "axial_b_MHz": {"HSE06": -10.6, "DD-PBE0": -10.6, "r²SCAN": -10.2, "PBEsol": -9.91, "PBEsol on the mesh": -9.9}, "principal_values_in_HSE06_MHz": [-25.0, 7.06, 6.63], "axis_of_b_in_HSE06": "0.02 0.01 1.00", "quadrupole_coupling_eQVzz/h_MHz": {"HSE06": 5.77, "DD-PBE0": 5.76, "r²SCAN": 5.68, "PBEsol": 5.28, "PBEsol on the mesh": 5.27}, "η_in_HSE06": 0.33}, {"nucleus": "¹⁷O", "count": 2, "place_Å": "0.04 -1.86 -0.13", "from_the_nearest_atom_with_the_most_spin_Å": 1.86, "neighbours": "1 Re at 1.86 Å, 1 Ga at 1.99 Å and 1 Zn at 2.11 Å", "spin_on_each_atom": {"HSE06": 0.105, "DD-PBE0": 0.105, "r²SCAN": 0.111, "PBEsol": 0.12, "PBEsol on the mesh": 0.121}, "spin_in_its_sphere_in_HSE06": {"s": 0.001, "p": 0.06}, "isotropic_a_MHz": {"HSE06": -4.0, "DD-PBE0": -3.98, "r²SCAN": -8.25, "PBEsol": -2.17, "PBEsol on the mesh": -2.16}, "core's_part_of_a_in_HSE06_MHz": 5.69, "axial_b_MHz": {"HSE06": -9.37, "DD-PBE0": -9.35, "r²SCAN": -9.17, "PBEsol": -9.17, "PBEsol on the mesh": -9.19}, "principal_values_in_HSE06_MHz": [-22.7, 6.07, 4.67], "axis_of_b_in_HSE06": "-0.01 -0.07 1.00", "quadrupole_coupling_eQVzz/h_MHz": {"HSE06": 6.25, "DD-PBE0": 6.25, "r²SCAN": 6.14, "PBEsol": 5.77, "PBEsol on the mesh": 5.77}, "η_in_HSE06": 0.36}, {"nucleus": "¹⁷O", "count": 1, "place_Å": "-0.03 -0.02 1.96", "from_the_nearest_atom_with_the_most_spin_Å": 1.96, "neighbours": "1 Re at 1.96 Å and 3 In at 2.25 to 2.31 Å", "spin_on_each_atom": {"HSE06": 0.117, "DD-PBE0": 0.117, "r²SCAN": 0.121, "PBEsol": 0.125, "PBEsol on the mesh": 0.126}, "spin_in_its_sphere_in_HSE06": {"s": 0.001, "p": 0.064}, "isotropic_a_MHz": {"HSE06": -2.33, "DD-PBE0": -2.28, "r²SCAN": -8.0, "PBEsol": -0.56, "PBEsol on the mesh": -0.59}, "core's_part_of_a_in_HSE06_MHz": 5.85, "axial_b_MHz": {"HSE06": 4.85, "DD-PBE0": 4.83, "r²SCAN": 4.33, "PBEsol": 4.34, "PBEsol on the mesh": 4.37}, "principal_values_in_HSE06_MHz": [-7.85, 7.38, -6.51], "axis_of_b_in_HSE06": "-0.01 -0.01 1.00", "quadrupole_coupling_eQVzz/h_MHz": {"HSE06": -2.51, "DD-PBE0": -2.49, "r²SCAN": -2.32, "PBEsol": -2.0, "PBEsol on the mesh": -2.01}, "η_in_HSE06": 0.0}, {"nucleus": "⁶⁷Zn", "count": 2, "place_Å": "-0.03 -1.95 -2.65", "from_the_nearest_atom_with_the_most_spin_Å": 3.29, "neighbours": "4 O at 1.93 to 2.07 Å", "spin_on_each_atom": {"HSE06": 0.005, "DD-PBE0": 0.005, "r²SCAN": 0.006, "PBEsol": 0.008, "PBEsol on the mesh": 0.009}, "spin_in_its_sphere_in_HSE06": {"s": 0.003, "p": 0.002}, "isotropic_a_MHz": {"HSE06": 5.24, "DD-PBE0": 5.27, "r²SCAN": 6.9, "PBEsol": 8.77, "PBEsol on the mesh": 8.74}, "axial_b_MHz": {"HSE06": 0.25, "DD-PBE0": 0.25, "r²SCAN": 0.25, "PBEsol": 0.27, "PBEsol on the mesh": 0.27}, "principal_values_in_HSE06_MHz": [5.74, 5.05, 4.93], "axis_of_b_in_HSE06": "0.01 0.73 0.69", "quadrupole_coupling_eQVzz/h_MHz": {"HSE06": 11.9, "DD-PBE0": 11.9, "r²SCAN": 11.7, "PBEsol": 11.7, "PBEsol on the mesh": 11.7}, "η_in_HSE06": 0.58}], "agreement_between_methods": {"about": "Each is against HSE06. The overlap is 1 − Σ|s − s′|/Σ(|s| + |s′|) over all atoms, and is 1 where their spins are the same. The counts and the mean are over the shells above that have a principal value of 5 MHz or more in HSE06, and the mean is of the changes' sizes, in the principal value whose axis lies nearest to that of HSE06's largest. DD-PBE0 has nearly HSE06's share of exact exchange in this host, so their agreement is little test.", "DD-PBE0": {"overlap_of_the_atoms'_spins": 1.0, "shells_with_the_same_sign_of_a": "7 of 7", "same_strongest_shell": true, "mean_change_in_the_largest_principal_value_percent": 0}, "r²SCAN": {"overlap_of_the_atoms'_spins": 0.98, "shells_with_the_same_sign_of_a": "7 of 7", "same_strongest_shell": true, "mean_change_in_the_largest_principal_value_percent": 35}, "PBEsol": {"overlap_of_the_atoms'_spins": 0.93, "shells_with_the_same_sign_of_a": "7 of 7", "same_strongest_shell": true, "mean_change_in_the_largest_principal_value_percent": 58}}, "host_crystal": {"space_group": "P2/m", "primitive_cell_Å": ["6.6346 0.0248 0.0275", "-1.6479 2.8543 0.0000", "1.6985 0.9806 8.6074"], "supercell_matrix": [[-2, -3, 1], [0, 3, -1], [-1, -3, -1]], "nearest_image_Å": 13.2}, "run_times": ["a rough start in PBEsol or PBEsol+U, an HSE06 relaxation, and the couplings in HSE06 and then in the three other methods, and in PBEsol on a mesh, in VASP (168 atoms): 37,196 s on 32 vCPUs (Intel Xeon)."]}